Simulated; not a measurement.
{"formula": "U3Fe2Si7", "space_group": "Cmmm", "property": "altermagnetism and spin splitting", "method": {"name": "r²SCAN", "program": "dft", "known_error": "Its classing of a given order agreed with a second analysis for all 137 antiferromagnets in our tests, so it is as sure as the calculated order and structure."}, "notes": ["These values belong to the calculated collinear order, which may well not be the real one, and another order would have others.", "The values leave out spin–orbit coupling.", "The remaining notes are on the crystal's structure and ground state.", "A partly filled 5f shell has several states in r²SCAN, and a calculation can end in one that is up to 0.1 eV per atom above the lowest, with another gap and another ranking of the magnetic orders. In our tests, r²SCAN's volumes for metals with moments on uranium ran from 4% too small to 7% too large.", "The moments on uranium are the spins alone, without the orbital moment, which opposes the spin and is usually as large or larger. The real moments on uranium, and their order, may be quite different, and in many such metals they vanish.", "DFT can miss strong correlation in the 5f bands of uranium, so the real states at the Fermi level may be quite different.", "r²SCAN can give a metal moments that are too large, or that the real one lacks, and can choose the wrong order."], "caution": "The crystal's structure or ground state is in some doubt; see the notes after the results.", "structure": {"cell": {"a": 3.979, "b": 24.59, "c": 4.034}, "sites": [["U", "2a", 0, 0, 0], ["U", "4j", 0, 0.3164, 0.5], ["Fe", "4i", 0, 0.1268, 0], ["Si", "2c", 0.5, 0, 0.5], ["Si", "4i", 0, 0.2202, 0], ["Si", "4i", 0, 0.4136, 0], ["Si", "4j", 0, 0.0868, 0.5]], "relaxed_in": "r²SCAN", "starting_structure": "a measured one from the Crystallography Open Database"}, "values": {"is_altermagnet": false, "largest_spin_moment_within_a_sphere_μB": 2.16}, "ground_state": {"method": "r²SCAN", "program": "dft", "energy_above_hull_meV_per_atom": 0, "magnetic_order": "antiferromagnetic"}, "notes_on_the_results": {"notes": ["In the calculated order, spins are opposed in all of the U2–U2 pairs at 3.82 Å and in none of the U1–U1 pairs at 3.98 Å. An element's sites are numbered as they come in the structure. The real crystal's pattern can be another.", "It isn't an altermagnet, since a translation takes one spin's atoms to the other's, which makes the two spins' bands the same at every k-point. None of the orders that were searched is one.", "The remaining notes are on the crystal's structure and ground state.", "Spin–orbit coupling takes the ground state's density of states at the Fermi level from 0.40 to 0.68 per eV per atom. So large a change may come from a sharp peak, and is then unreliable."]}}